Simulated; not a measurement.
{"material": "amorphous Si₁O₀.₈N₀.₈ on Si", "family": "amorphous insulators on silicon, germanium and other cubic channels", "design": {"channel": "Si", "host": "Si", "guest": null, "share": 0.5, "nitrogen": 0.5}, "what": "one periodic stack of amorphous Si₁O₀.₈N₀.₈ and Si(001), with two interfaces", "formula": "N50O49Si142", "method": "A stack is periodic, with two abrupt interfaces on Si(001), and has no native oxide, interlayer, hydrogen or fixed charge. The insulator has just enough extra anions to take the electrons of the faces' cut bonds. The insulator was melted and quenched between the faces by the learned potential PET-MAD, with every mass set to 25 u, under restraints that keep the channel whole, its back bonds free of anions, the anions apart and the film unpolarised. Then r²SCAN relaxed it for up to about eight steps at one k-point, with the channel's inner planes held, and lined up the two sides by the potentials at their atoms. The insulator's edges are medians over 5 cells of the glass alone, which PET-MAD quenched and r²SCAN relaxed. They are from PBE0 with 1/ε∞ of exact exchange, in one snapshot of PET-MAD's zero-point and 300 K vibrations. The channel's edges are HSE06's at r²SCAN's lattice, with the valence edge raised as spin–orbit coupling raises r²SCAN's. The code is our DFT code, but for the channel's lattice and spin–orbit shift and the glass's ε∞, which are VASP's.", "check_against_measurements": {"summary": "This method failed its check, against internal photoemission from one group on 12 channels and photoemission from seven groups on silicon. Between channels, a change in the insulator's conduction edge over the channel's valence edge was 0.68 eV off (root mean square), where 0.5 was allowed and predicting no change gives 0.70. A change of insulator was 0.69 eV off for electrons, against 0.64, and 0.87 for holes, against 0.92. Without silica, both were about twice as far off as predicting no change. Against internal photoemission, the conduction edges of insulators other than silica lay 0.5 eV too low on silicon, on average, and 0.5 eV too high on germanium. Barriers for holes were 0.7 eV too high on average, and Al₂O₃'s and HfO₂'s on silicon 0.9 to 2.3 eV too high. Nine of the alloy channels weren't compared, SiGe among them. The channel's gap, which the barrier for electrons subtracts, is unchecked, as are the density, the permittivity and the bonds.", "properties": {}}, "caveats": ["The potential feels no long-range field, and it sets where the ions near the interface end up, and so the interface's dipole. Melting eight pairs again in r²SCAN moved their mean barriers by up to 0.7 eV, and the standard errors leave that out.", "A stack has a gap if r²SCAN gives it over 0.3 eV at its one k-point. The others are averaged in, and the mean is unsound if they are the majority.", "By our own rule, a cell is partly crystallised if its cations' strongest Bragg peak is over half a perfect crystal's. Glassy ones have 0.15 to 0.4 of it, and some lie between.", "The hybrid's gaps of these glasses can miss those of real films by about 2 eV either way. Silica's is 9.9 eV against a measured 8.9 (Afanas'ev and Stesmans, 2000)."], "against_photoemission": "This very pair wasn't compared. In the check's SiO₂ on Si, the insulator's conduction edge over the channel's valence edge is 0.11 eV below the median of 3 series of measurements (whose values span 0.2 eV), and the barrier for holes is 1.13 eV above the median of 5 series of measurements (whose values span 0.5 eV). Nitrogen moves the valence edge, and this design may miss by another amount.", "this_stack": {"electron_barrier_ev": 2.035, "hole_barrier_ev": 3.276, "r2scan_gap_at_one_k_point_ev": 0.903}, "mean_of_all_stacks": {"electron_barrier_ev": null, "hole_barrier_ev": null, "percent_with_a_gap": 20.0}, "partly_crystallised": false, "strongest_bragg_peak_of_the_cations": 0.216, "mean_atom_of_the_channel_faces": {"bonds_to_insulator_anions": 2.0, "bonds_to_insulator_cations": 0.312, "bonds_along_the_face": 0.0, "share_with_under_four_bonds": 0.125}, "largest_force_left_ev_angstrom": 0.047, "quench_ps": 13.8, "structure_from_learned_potential": {"lattice_angstrom": [[10.88, 0.0, 0.0], [0.0, 10.88, 0.0], [0.0, 0.0, 31.874]], "sites_fractional": [["Si", 0.0139, 0.0405, 0.4233], ["Si", 0.2438, 0.2332, 0.4215], ["Si", 0.9954, 0.4652, 0.434], ["Si", 0.2541, 0.8002, 0.4273], ["Si", 0.4928, 0.9758, 0.4213], ["Si", 0.7789, 0.2693, 0.429], ["Si", 0.4747, 0.5794, 0.4421], ["Si", 0.7178, 0.7482, 0.4364], ["Si", 0.1291, 0.3773, 0.3831], ["Si", 0.3868, 0.1266, 0.3826], ["Si", 0.1143, 0.89, 0.3828], ["Si", 0.3599, 0.6456, 0.3844], ["Si", 0.6188, 0.3951, 0.3965], ["Si", 0.8733, 0.1397, 0.3799], ["Si", 0.6319, 0.8675, 0.3801], ["Si", 0.8666, 0.62, 0.3952], ["Si", 0.0051, 0.2556, 0.3393], ["Si", 0.2527, 0.0029, 0.3409], ["Si", 0.993, 0.7454, 0.3459], ["Si", 0.2519, 0.5052, 0.342], ["Si", 0.5099, 0.2625, 0.3448], ["Si", 0.7523, 0.0023, 0.3407], ["Si", 0.4983, 0.7496, 0.34], ["Si", 0.7486, 0.5002, 0.3464], ["Si", 0.125, 0.125, 0.2987], ["Si", 0.375, 0.375, 0.2987], ["Si", 0.125, 0.625, 0.2987], ["Si", 0.375, 0.875, 0.2987], ["Si", 0.625, 0.125, 0.2987], ["Si", 0.875, 0.375, 0.2987], ["Si", 0.625, 0.625, 0.2987], ["Si", 0.875, 0.875, 0.2987], ["Si", 0.0, 0.0, 0.256], ["Si", 0.25, 0.25, 0.256], ["Si", 0.0, 0.5, 0.256], ["Si", 0.25, 0.75, 0.256], ["Si", 0.5, 0.0, 0.256], ["Si", 0.75, 0.25, 0.256], ["Si", 0.5, 0.5, 0.256], ["Si", 0.75, 0.75, 0.256], ["Si", 0.125, 0.375, 0.2133], ["Si", 0.375, 0.125, 0.2133], ["Si", 0.125, 0.875, 0.2133], ["Si", 0.375, 0.625, 0.2133], ["Si", 0.625, 0.375, 0.2133], ["Si", 0.875, 0.125, 0.2133], ["Si", 0.625, 0.875, 0.2133], ["Si", 0.875, 0.625, 0.2133], ["Si", 0.0, 0.25, 0.1707], ["Si", 0.25, 0.0, 0.1707], ["Si", 0.0, 0.75, 0.1707], ["Si", 0.25, 0.5, 0.1707], ["Si", 0.5, 0.25, 0.1707], ["Si", 0.75, 0.0, 0.1707], ["Si", 0.5, 0.75, 0.1707], ["Si", 0.75, 0.5, 0.1707], ["Si", 0.125, 0.125, 0.128], ["Si", 0.375, 0.375, 0.128], ["Si", 0.125, 0.625, 0.128], ["Si", 0.375, 0.875, 0.128], ["Si", 0.625, 0.125, 0.128], ["Si", 0.875, 0.375, 0.128], ["Si", 0.625, 0.625, 0.128], ["Si", 0.875, 0.875, 0.128], ["Si", 0.0066, 0.9953, 0.088], ["Si", 0.2574, 0.243, 0.0872], ["Si", 0.011, 0.4896, 0.0872], ["Si", 0.2548, 0.7483, 0.0837], ["Si", 0.5072, 0.9836, 0.0822], ["Si", 0.7575, 0.2397, 0.0867], ["Si", 0.5084, 0.4967, 0.0854], ["Si", 0.7495, 0.742, 0.0838], ["Si", 0.1309, 0.36, 0.0442], ["Si", 0.3804, 0.1183, 0.0443], ["Si", 0.1311, 0.8815, 0.0432], ["Si", 0.38, 0.615, 0.0423], ["Si", 0.6365, 0.3647, 0.0451], ["Si", 0.8808, 0.1099, 0.0449], ["Si", 0.6229, 0.8471, 0.034], ["Si", 0.8789, 0.6042, 0.047], ["Si", 0.006, 0.2346, 0.0022], ["Si", 0.2255, 0.0433, 0.9999], ["Si", 0.9876, 0.7514, 0.0108], ["Si", 0.2849, 0.457, 0.0051], ["Si", 0.4965, 0.2558, 0.005], ["Si", 0.7831, 0.9596, 0.0025], ["Si", 0.4847, 0.7076, 0.9849], ["Si", 0.792, 0.4485, 0.0035], ["N", 0.3962, 0.6768, 0.8444], ["Si", 0.4327, 0.7206, 0.794], ["Si", 0.5217, 0.0092, 0.6996], ["N", 0.6629, 0.1357, 0.8859], ["Si", 0.4633, 0.7402, 0.5756], ["Si", 0.1298, 0.9849, 0.8385], ["Si", 0.9828, 0.4436, 0.6193], ["O", 0.3962, 0.004, 0.7273], ["O", 0.2985, 0.2551, 0.6477], ["N", 0.57, 0.6986, 0.4629], ["Si", 0.0144, 0.1335, 0.7234], ["N", 0.7283, 0.9885, 0.8081], ["O", 0.1913, 0.4144, 0.7638], ["N", 0.3838, 0.876, 0.4424], ["Si", 0.4003, 0.9241, 0.9294], ["Si", 0.0694, 0.3489, 0.7835], ["N", 0.57, 0.9649, 0.47], ["N", 0.7657, 0.9942, 0.5277], ["N", 0.3585, 0.5887, 0.7751], ["O", 0.2543, 0.5104, 0.9587], ["Si", 0.0774, 0.3893, 0.5299], ["O", 0.7891, 0.9337, 0.8902], ["Si", 0.2769, 0.4146, 0.4904], ["N", 0.2592, 0.5192, 0.6268], ["Si", 0.2774, 0.7672, 0.8657], ["Si", 0.9272, 0.7155, 0.6477], ["O", 0.5311, 0.3381, 0.5682], ["Si", 0.3785, 0.9719, 0.8302], ["N", 0.4132, 0.8188, 0.5301], ["N", 0.0727, 0.3488, 0.8347], ["N", 0.8191, 0.8183, 0.4653], ["N", 0.0546, 0.7095, 0.9649], ["N", 0.6657, 0.2329, 0.8028], ["O", 0.9457, 0.4189, 0.7648], ["Si", 0.1351, 0.7749, 0.7086], ["O", 0.4986, 0.0549, 0.8291], ["Si", 0.4874, 0.832, 0.4817], ["N", 0.1774, 0.9095, 0.5813], ["O", 0.3068, 0.292, 0.4656], ["O", 0.8899, 0.3617, 0.4491], ["O", 0.3427, 0.438, 0.7026], ["O", 0.4345, 0.2252, 0.8899], ["Si", 0.9613, 0.8195, 0.939], ["N", 0.2231, 0.6714, 0.9034], ["Si", 0.6843, 0.0114, 0.9166], ["O", 0.6986, 0.1497, 0.5909], ["O", 0.1555, 0.8346, 0.8449], ["N", 0.3463, 0.5471, 0.4773], ["Si", 0.1647, 0.6123, 0.6561], ["N", 0.2103, 0.0222, 0.5166], ["O", 0.5636, 0.2072, 0.9621], ["Si", 0.6646, 0.8253, 0.6397], ["O", 0.3965, 0.8122, 0.9639], ["O", 0.5786, 0.1605, 0.5188], ["Si", 0.8355, 0.6623, 0.8643], ["O", 0.291, 0.9969, 0.6521], ["N", 0.3335, 0.4663, 0.8777], ["Si", 0.2428, 0.0663, 0.5667], ["Si", 0.881, 0.9135, 0.4986], ["Si", 0.0126, 0.9052, 0.5785], ["N", 0.7759, 0.7293, 0.6656], ["O", 0.0803, 0.3496, 0.6385], ["N", 0.877, 0.844, 0.984], ["N", 0.7559, 0.4984, 0.9533], ["O", 0.0629, 0.2097, 0.7622], ["O", 0.8554, 0.6328, 0.749], ["Si", 0.3352, 0.5654, 0.9197], ["Si", 0.206, 0.6245, 0.4952], ["N", 0.1065, 0.4826, 0.4826], ["N", 0.4727, 0.4032, 0.8203], ["Si", 0.3509, 0.4109, 0.6532], ["O", 0.3741, 0.7927, 0.6123], ["N", 0.1933, 0.7697, 0.4774], ["Si", 0.4476, 0.3644, 0.8717], ["N", 0.176, 0.6174, 0.7111], ["Si", 0.1389, 0.0499, 0.9285], ["Si", 0.6348, 0.2389, 0.5558], ["Si", 0.5433, 0.4724, 0.5901], ["N", 0.0695, 0.1334, 0.6776], ["Si", 0.83, 0.7437, 0.717], ["Si", 0.7033, 0.8166, 0.7928], ["Si", 0.1373, 0.2129, 0.6407], ["O", 0.9592, 0.8089, 0.612], ["N", 0.7667, 0.8555, 0.7456], ["N", 0.975, 0.0225, 0.4759], ["Si", 0.9765, 0.4194, 0.8639], ["N", 0.247, 0.0364, 0.806], ["N", 0.9046, 0.344, 0.9808], ["Si", 0.2671, 0.5176, 0.7383], ["O", 0.5826, 0.7362, 0.7884], ["Si", 0.8459, 0.9256, 0.8426], ["Si", 0.0728, 0.6344, 0.9188], ["Si", 0.3742, 0.5277, 0.827], ["Si", 0.8068, 0.421, 0.5746], ["O", 0.8832, 0.0752, 0.7358], ["Si", 0.841, 0.5135, 0.78], ["O", 0.7378, 0.9355, 0.6173], ["O", 0.0338, 0.9431, 0.9271], ["N", 0.2807, 0.0102, 0.9497], ["O", 0.8412, 0.3966, 0.6246], ["N", 0.4435, 0.5807, 0.5713], ["Si", 0.6345, 0.1143, 0.8315], ["N", 0.2361, 0.415, 0.544], ["N", 0.947, 0.7226, 0.8963], ["O", 0.1479, 0.0781, 0.879], ["N", 0.5808, 0.392, 0.9009], ["O", 0.3897, 0.3547, 0.9932], ["N", 0.9672, 0.4436, 0.564], ["O", 0.4985, 0.1135, 0.6636], ["N", 0.1752, 0.7714, 0.6563], ["Si", 0.6317, 0.5302, 0.9207], ["O", 0.491, 0.4313, 0.6373], ["O", 0.933, 0.0305, 0.5865], ["N", 0.1082, 0.1392, 0.9739], ["Si", 0.3795, 0.1107, 0.6333], ["N", 0.1591, 0.8909, 0.7395], ["O", 0.7569, 0.3204, 0.5421], ["Si", 0.5724, 0.2383, 0.9125], ["N", 0.0154, 0.4898, 0.9117], ["O", 0.5706, 0.8821, 0.6759], ["O", 0.9778, 0.983, 0.8312], ["N", 0.2114, 0.6676, 0.5473], ["O", 0.6349, 0.0589, 0.729], ["O", 0.974, 0.7688, 0.6972], ["O", 0.8612, 0.3476, 0.889], ["O", 0.7495, 0.04, 0.9607], ["O", 0.6874, 0.5139, 0.5827], ["Si", 0.2565, 0.8698, 0.6272], ["N", 0.0101, 0.5827, 0.6424], ["Si", 0.2423, 0.841, 0.527], ["Si", 0.7815, 0.0282, 0.58], ["O", 0.5957, 0.7575, 0.6002], ["Si", 0.6656, 0.065, 0.4932], ["N", 0.3613, 0.8984, 0.8782], ["N", 0.1327, 0.139, 0.4397], ["O", 0.7341, 0.1595, 0.4605], ["O", 0.7061, 0.6155, 0.8852], ["O", 0.549, 0.9555, 0.9285], ["Si", 0.6158, 0.3724, 0.8], ["Si", 0.2866, 0.9494, 0.7593], ["N", 0.3819, 0.8627, 0.7904], ["N", 0.3845, 0.0941, 0.5826], ["N", 0.8082, 0.7766, 0.829], ["N", 0.6953, 0.4893, 0.7856], ["Si", 0.1011, 0.1085, 0.4913], ["O", 0.1458, 0.1535, 0.5943], ["N", 0.4953, 0.6012, 0.9412], ["Si", 0.2851, 0.5479, 0.5723], ["Si", 0.758, 0.0119, 0.7516], ["Si", 0.886, 0.4188, 0.9337], ["O", 0.0723, 0.2443, 0.5156], ["O", 0.9752, 0.8499, 0.5336], ["O", 0.8962, 0.5439, 0.8349]]}, "structure_after_r2scan": {"lattice_angstrom": [[10.88, 0.0, 0.0], [0.0, 10.88, 0.0], [0.0, 0.0, 31.874]], "sites_fractional": [["Si", 0.0053, 0.0457, 0.4205], ["Si", 0.2358, 0.237, 0.4198], ["Si", 0.9876, 0.4673, 0.4317], ["Si", 0.2484, 0.8048, 0.4245], ["Si", 0.4864, 0.9803, 0.419], ["Si", 0.7706, 0.2736, 0.4265], ["Si", 0.4688, 0.5812, 0.4398], ["Si", 0.7125, 0.7494, 0.4344], ["Si", 0.1243, 0.3816, 0.3819], ["Si", 0.3818, 0.1323, 0.382], ["Si", 0.1073, 0.8945, 0.3814], ["Si", 0.3542, 0.649, 0.3832], ["Si", 0.6122, 0.4004, 0.3961], ["Si", 0.8653, 0.1439, 0.378], ["Si", 0.6275, 0.8717, 0.3794], ["Si", 0.8612, 0.623, 0.3946], ["Si", 0.0038, 0.2551, 0.3385], ["Si", 0.2517, 0.0035, 0.3404], ["Si", 0.9912, 0.7451, 0.345], ["Si", 0.2515, 0.5054, 0.341], ["Si", 0.5089, 0.2633, 0.3441], ["Si", 0.7504, 0.0014, 0.3396], ["Si", 0.4975, 0.75, 0.3394], ["Si", 0.7479, 0.5004, 0.3457], ["Si", 0.125, 0.125, 0.2987], ["Si", 0.375, 0.375, 0.2987], ["Si", 0.125, 0.625, 0.2987], ["Si", 0.375, 0.875, 0.2987], ["Si", 0.625, 0.125, 0.2987], ["Si", 0.875, 0.375, 0.2987], ["Si", 0.625, 0.625, 0.2987], ["Si", 0.875, 0.875, 0.2987], ["Si", 0.0, 0.0, 0.256], ["Si", 0.25, 0.25, 0.256], ["Si", 0.0, 0.5, 0.256], ["Si", 0.25, 0.75, 0.256], ["Si", 0.5, 0.0, 0.256], ["Si", 0.75, 0.25, 0.256], ["Si", 0.5, 0.5, 0.256], ["Si", 0.75, 0.75, 0.256], ["Si", 0.125, 0.375, 0.2133], ["Si", 0.375, 0.125, 0.2133], ["Si", 0.125, 0.875, 0.2133], ["Si", 0.375, 0.625, 0.2133], ["Si", 0.625, 0.375, 0.2133], ["Si", 0.875, 0.125, 0.2133], ["Si", 0.625, 0.875, 0.2133], ["Si", 0.875, 0.625, 0.2133], ["Si", 0.0, 0.25, 0.1707], ["Si", 0.25, 0.0, 0.1707], ["Si", 0.0, 0.75, 0.1707], ["Si", 0.25, 0.5, 0.1707], ["Si", 0.5, 0.25, 0.1707], ["Si", 0.75, 0.0, 0.1707], ["Si", 0.5, 0.75, 0.1707], ["Si", 0.75, 0.5, 0.1707], ["Si", 0.125, 0.125, 0.128], ["Si", 0.375, 0.375, 0.128], ["Si", 0.125, 0.625, 0.128], ["Si", 0.375, 0.875, 0.128], ["Si", 0.625, 0.125, 0.128], ["Si", 0.875, 0.375, 0.128], ["Si", 0.625, 0.625, 0.128], ["Si", 0.875, 0.875, 0.128], ["Si", 0.0038, 0.9982, 0.087], ["Si", 0.2544, 0.2463, 0.0865], ["Si", 0.0078, 0.4928, 0.0865], ["Si", 0.2522, 0.7513, 0.0835], ["Si", 0.5037, 0.986, 0.0815], ["Si", 0.7546, 0.2422, 0.0862], ["Si", 0.5052, 0.4997, 0.0849], ["Si", 0.7473, 0.7442, 0.0834], ["Si", 0.1269, 0.3636, 0.0429], ["Si", 0.3764, 0.1211, 0.0428], ["Si", 0.1282, 0.8842, 0.0417], ["Si", 0.3759, 0.6184, 0.041], ["Si", 0.6324, 0.3674, 0.0441], ["Si", 0.8766, 0.1139, 0.0437], ["Si", 0.62, 0.8509, 0.0332], ["Si", 0.8758, 0.6077, 0.0454], ["Si", 0.0005, 0.2392, 0.0011], ["Si", 0.2204, 0.0471, 0.9981], ["Si", 0.9834, 0.7562, 0.0091], ["Si", 0.2801, 0.4614, 0.0035], ["Si", 0.4901, 0.2616, 0.0036], ["Si", 0.7776, 0.9654, 0.001], ["Si", 0.4782, 0.7122, 0.9832], ["Si", 0.786, 0.4535, 0.0019], ["N", 0.3846, 0.6848, 0.8417], ["Si", 0.4228, 0.7286, 0.7917], ["Si", 0.5111, 0.0181, 0.6973], ["N", 0.6551, 0.1427, 0.8839], ["Si", 0.4531, 0.7455, 0.5734], ["Si", 0.121, 0.9934, 0.8371], ["Si", 0.971, 0.4511, 0.6166], ["O", 0.3856, 0.0129, 0.7248], ["O", 0.2873, 0.2627, 0.6447], ["N", 0.5632, 0.7011, 0.4602], ["Si", 0.0029, 0.1422, 0.7201], ["N", 0.7206, 0.9965, 0.8057], ["O", 0.181, 0.4222, 0.7614], ["N", 0.3784, 0.8794, 0.4396], ["Si", 0.3933, 0.9293, 0.9273], ["Si", 0.0583, 0.3573, 0.7805], ["N", 0.5637, 0.9679, 0.4675], ["N", 0.7577, 0.0002, 0.5252], ["N", 0.3507, 0.595, 0.7727], ["O", 0.2465, 0.5165, 0.9572], ["Si", 0.0663, 0.3951, 0.5273], ["O", 0.7799, 0.9404, 0.888], ["Si", 0.2672, 0.4178, 0.4885], ["N", 0.2481, 0.5264, 0.6245], ["Si", 0.2684, 0.7743, 0.8641], ["Si", 0.9167, 0.7227, 0.6455], ["O", 0.5206, 0.344, 0.565], ["Si", 0.3696, 0.9783, 0.8281], ["N", 0.4044, 0.8217, 0.5274], ["N", 0.0596, 0.3551, 0.8315], ["N", 0.8124, 0.8169, 0.4647], ["N", 0.0471, 0.7145, 0.9625], ["N", 0.6543, 0.2386, 0.8004], ["O", 0.9369, 0.4295, 0.7611], ["Si", 0.1258, 0.7827, 0.7065], ["O", 0.4917, 0.0582, 0.8264], ["Si", 0.4808, 0.8346, 0.4791], ["N", 0.1671, 0.9159, 0.5792], ["O", 0.2975, 0.2944, 0.4643], ["O", 0.8837, 0.3625, 0.4466], ["O", 0.3316, 0.4456, 0.7], ["O", 0.4271, 0.2313, 0.8869], ["Si", 0.9545, 0.8254, 0.9372], ["N", 0.2147, 0.6763, 0.9009], ["Si", 0.6766, 0.0187, 0.915], ["O", 0.6906, 0.1578, 0.5879], ["O", 0.1471, 0.8426, 0.8431], ["N", 0.3363, 0.549, 0.4742], ["Si", 0.1538, 0.6189, 0.6541], ["N", 0.199, 0.0275, 0.5143], ["O", 0.5554, 0.2132, 0.9599], ["Si", 0.6532, 0.8332, 0.6374], ["O", 0.3906, 0.8164, 0.9613], ["O", 0.5695, 0.1659, 0.5159], ["Si", 0.8263, 0.6698, 0.8623], ["O", 0.2823, 0.0027, 0.6494], ["N", 0.3262, 0.474, 0.8754], ["Si", 0.2325, 0.0717, 0.5641], ["Si", 0.8724, 0.9177, 0.4962], ["Si", 0.0032, 0.9118, 0.5763], ["N", 0.7655, 0.7387, 0.6633], ["O", 0.0694, 0.3565, 0.6345], ["N", 0.8732, 0.851, 0.9825], ["N", 0.7483, 0.5022, 0.9513], ["O", 0.0522, 0.2195, 0.7584], ["O", 0.8445, 0.6425, 0.7474], ["Si", 0.327, 0.5711, 0.9181], ["Si", 0.1964, 0.6283, 0.4921], ["N", 0.0962, 0.4873, 0.4796], ["N", 0.464, 0.4107, 0.8179], ["Si", 0.3392, 0.418, 0.6508], ["O", 0.3619, 0.7974, 0.6094], ["N", 0.1877, 0.7734, 0.4744], ["Si", 0.439, 0.3709, 0.8694], ["N", 0.1671, 0.6254, 0.709], ["Si", 0.1318, 0.0555, 0.9269], ["Si", 0.6251, 0.2456, 0.5528], ["Si", 0.5321, 0.4777, 0.5873], ["N", 0.0596, 0.1404, 0.6743], ["Si", 0.819, 0.7518, 0.7149], ["Si", 0.6944, 0.8237, 0.7906], ["Si", 0.1268, 0.2204, 0.6374], ["O", 0.9486, 0.8146, 0.6094], ["N", 0.7556, 0.8641, 0.7431], ["N", 0.9656, 0.0259, 0.4729], ["Si", 0.9658, 0.4252, 0.8616], ["N", 0.2375, 0.0431, 0.8039], ["N", 0.8995, 0.3497, 0.9787], ["Si", 0.2577, 0.525, 0.7363], ["O", 0.5736, 0.7431, 0.7864], ["Si", 0.8372, 0.9325, 0.8407], ["Si", 0.0645, 0.6401, 0.9168], ["Si", 0.3664, 0.535, 0.8251], ["Si", 0.7956, 0.4281, 0.5717], ["O", 0.8717, 0.0835, 0.7326], ["Si", 0.8315, 0.521, 0.7779], ["O", 0.7258, 0.9424, 0.6143], ["O", 0.0276, 0.9478, 0.9241], ["N", 0.2739, 0.0145, 0.9474], ["O", 0.8294, 0.4038, 0.6218], ["N", 0.4324, 0.5862, 0.5688], ["Si", 0.6258, 0.121, 0.83], ["N", 0.224, 0.4219, 0.5417], ["N", 0.9386, 0.7291, 0.8939], ["O", 0.1397, 0.0872, 0.8773], ["N", 0.5725, 0.3985, 0.8982], ["O", 0.3855, 0.361, 0.9899], ["N", 0.9555, 0.451, 0.5612], ["O", 0.4881, 0.1218, 0.661], ["N", 0.164, 0.7781, 0.6539], ["Si", 0.6242, 0.5356, 0.9189], ["O", 0.4789, 0.436, 0.6343], ["O", 0.9232, 0.0369, 0.5845], ["N", 0.1024, 0.1433, 0.9723], ["Si", 0.3702, 0.1164, 0.6304], ["N", 0.1499, 0.9013, 0.7359], ["O", 0.7458, 0.3285, 0.5387], ["Si", 0.564, 0.2453, 0.9106], ["N", 0.0059, 0.4961, 0.9088], ["O", 0.5589, 0.8907, 0.6732], ["O", 0.9691, 0.9905, 0.8291], ["N", 0.2016, 0.6736, 0.5441], ["O", 0.6251, 0.0673, 0.7263], ["O", 0.9637, 0.7761, 0.6951], ["O", 0.852, 0.3529, 0.8868], ["O", 0.7422, 0.0455, 0.959], ["O", 0.6756, 0.5202, 0.5797], ["Si", 0.2459, 0.8757, 0.6249], ["N", 0.9991, 0.5895, 0.64], ["Si", 0.2341, 0.8423, 0.5243], ["Si", 0.7721, 0.035, 0.5774], ["O", 0.585, 0.7633, 0.5981], ["Si", 0.6569, 0.0699, 0.4908], ["N", 0.3534, 0.9049, 0.8759], ["N", 0.1238, 0.1431, 0.4372], ["O", 0.7248, 0.1632, 0.4577], ["O", 0.6975, 0.6214, 0.883], ["O", 0.5417, 0.9609, 0.9256], ["Si", 0.6071, 0.3789, 0.7982], ["Si", 0.2763, 0.9584, 0.7572], ["N", 0.3709, 0.8699, 0.7876], ["N", 0.3743, 0.1004, 0.5797], ["N", 0.7993, 0.7837, 0.8267], ["N", 0.6859, 0.4936, 0.7817], ["Si", 0.09, 0.1134, 0.4888], ["O", 0.1364, 0.1619, 0.5909], ["N", 0.4874, 0.6063, 0.939], ["Si", 0.2739, 0.5544, 0.57], ["Si", 0.7472, 0.0207, 0.7496], ["Si", 0.8784, 0.4235, 0.9317], ["O", 0.0601, 0.2505, 0.5127], ["O", 0.9671, 0.8569, 0.5315], ["O", 0.8853, 0.551, 0.8322]]}, "definitions": "The barrier for holes is the channel's valence edge less the insulator's, and that for electrons is the insulator's conduction edge less the channel's. By our own rule, the glass's valence edge passes over one filled level for every 20 anions, which in oxides usually puts it 0.2 to 0.7 eV under the highest, and with nitrogen can put it further. Its conduction edge passes over up to as many empty levels that are spread over fewer than ten atoms.", "notes_on_the_results": {"why_null": "Most of this design's stacks have no gap, so charge can cross their interfaces and pin the line-up. The mean barriers are left null, as are those of each stack with no gap."}, "run_times": ["r²SCAN and HSE06 on the channel's crystal in our DFT code (8 atoms): 26 s on 16 vCPUs (Intel Xeon).", "melt, quench and vibrations of the glass with PET-MAD, 6 runs (125 atoms): 1,807 to 3,124 s each on 4 vCPUs (AMD EPYC).", "r²SCAN relaxation of the glass in our DFT code, 5 runs (125 atoms): 89 to 434 s each on 16 vCPUs (AMD EPYC).", "levels of the glass in our DFT code, once with HSE06 and twice with dielectric-dependent PBE0, 5 runs (125 atoms): 281 to 481 s each on 16 vCPUs (AMD EPYC, Intel Xeon).", "r²SCAN relaxation of the glass in our DFT code, with no result: 279 s on 16 vCPUs (AMD EPYC).", "melt and quench of the insulator on the channel with PET-MAD, 10 runs (241 atoms): 1,400 to 1,699 s each on 16 vCPUs (AMD EPYC, Intel Xeon).", "r²SCAN relaxation of the stack in our DFT code, 10 runs (241 atoms): 78 to 253 s each on 16 vCPUs (AMD EPYC, Intel Xeon)."]}